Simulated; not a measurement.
{"title": "Selective deposition: the packing of a layer of CF₃COOH [trifluoroacetic acid] on bare Cu(111)", "series": [{"series": "Selective deposition: a layer of CF₃COOH [trifluoroacetic acid] on each surface", "what_changes": "the surface"}, {"series": "Selective deposition: a layer of each inhibitor on bare Cu(111)", "what_changes": "the inhibitor"}], "layer": "a layer of C₂O₂F₃ from CF₃COOH, held by O–Cu bonds", "equation": "CF₃COOH → C₂O₂F₃* + ½ H₂", "notation": "A star marks what is bound to the surface.", "method": {"slab": "The slab was cut from the bulk crystal, with 4 atomic layers. The lowest 2 are held at the bulk's places. Its pattern was then repeated in a wider cell. For this record DFT relaxed all but the 54 held atoms of the slab's 108 (Cu₁₀₈), in a periodic cell of 13.08 by 13.08 Å at 120° (1.48 nm²) that is 25 Å high.", "dft": "Plane-wave PAW DFT, with a cutoff of 570 eV (around which the plane waves fade out), a 2×2 mesh of k-points shifted from Γ by 0.5 and 0.5 of a step, Gaussian smearing of 0.2 eV and a dipole correction. Each gas is one molecule in a box, at the same cutoff. Structures were converged on r²SCAN+rVV10's own forces, nearly always to 0.04 eV/Å, and to 0.1 unless a doubt says otherwise, by our optimiser, in which a learned potential only chooses the next point. Each energy is then a single point with a search for lower electronic states, magnetic ones included. The values in optB88-vdW, rev-vdW-DF2 and RPBE are such single points on r²SCAN+rVV10's structures, and not those methods' own minima or saddles. RPBE has no dispersion term, so can put a state that dispersion binds, as it does a large adsorbed molecule, far too high.", "form": "Its form is the product of a first reaction on the clean face: scission of its O–H bond. The hydrogen that it leaves on the face is taken to go as H₂, with no barrier calculated. The fragment may well go on to lose more, which this layer leaves out.", "search": "Molecules were added one at a time, from 966 starts in all, which the potential PET-MAD (PET-MAD-S 1.6, learned from r²SCAN without spin), with D3(BJ) added, relaxed and ranked. The molecules could change their sites, and evenly spaced starts were tried too. The best were also annealed from 450 K with a second learned potential. At each listed coverage DFT took a few steps from the best few of each search, and relaxed the lowest. A lower packing may exist.", "lower_forms": "In r²SCAN+rVV10, a start from the packing of an inhibitor with other tails found the cell with 3 molecules 0.18 eV lower, the cell with 4 molecules 0.09 eV lower, the cell with 5 molecules 0.05 eV lower and the cell with 6 molecules 0.09 eV lower. DFT relaxed each such form, in which molecules or protons have moved, and perhaps some of the face's own atoms and bonds. The energies below are the lowest forms', but the structures, their other properties and the run times are the first search's."}, "known_errors": ["This method's transition states missed our check against measurements: r²SCAN+rVV10 put 18 of 19, mostly of small molecules on silicon and metals, lower against the gas than experiments do, and was off by 0.38 eV on average (76% of their mean size, or 3.7 decades in a rate at 250 °C), and rev-vdW-DF2 by 0.30 eV (59%). A second check judged r²SCAN+rVV10's mean errors by pass marks that we fixed beforehand. Its measurements are mostly of small molecules, and its desorptions mostly of weakly bound ones, near 200 K. The 55 free-energy barriers to desorption from metals were 22% off, mostly too high, which passes, but is no better than guessing one value for all (rev-vdW-DF2 was 30% off, mostly too low, and misses). Without Au and Ag r²SCAN+rVV10's error is 32%, which would miss. The 31 on bare oxides and graphite were 18% off, which passes (rev-vdW-DF2 was 29% off, and misses). The 20 prefactors of desorption were 1.5 decades off, mostly too high, which only just passes, but is no better than guessing one value for all. The 16 free-energy barriers to a first reaction on metals were 26% off, mostly too low, which misses (rev-vdW-DF2 was 26% off, mostly too low, and misses). The 14 free-energy barriers to a layer's decomposition on metals were 51% off, mostly too high, which misses, and is no better than guessing one value for all (rev-vdW-DF2 was 50% off, and misses). The worst was four times too high, in a perfect layer that left its fragments no free site, and 3 more layers gave no value. The 10 chances that a precursor reacts at a collision were 4.2 decades off, too high in 8, which misses, and is no better than guessing one value for all (rev-vdW-DF2 was 4.0 decades off, too high in 8, and misses). About half of those references are our estimates from the dose that saturates a face, whereas the calculation is for its best site. The 12 chances that H₂ or CH₄ reacts at a collision with a metal were 1.6 decades off, too high in 12, which passes (rev-vdW-DF2 was 1.0 decades off, too high in 10, and passes). The 43 full layers' densities were 27% off, which misses. On metals the outcome was right for 42 of 43 molecules that react on heating, and 18 of 27 that leave whole, which misses. Another 5 of its slowest cases hadn't ended. No rate was checked for a precursor of Mo, Ru or Hf, on a native oxide, or for any precursor on a layer.", "Of 30 random early layers that were searched again, twice as hard and from another seed, 28 (nine on conductors) were compared in r²SCAN+rVV10, as the other two had since been given another form. The full layer's count changed in 10 (36%), by one molecule in seven and by two in three, so its density is rough. At the same coverage the mean energy of adding moved by 0.05 eV on average (4% of its mean size), either way. The first molecule's moved by over 0.1 eV in five, and by 0.69 eV (32%) at most.", "Every molecule takes one form, that of the first on the clean face, and counts only if it lies about as close to the face as that. Later reactions, such as further bonds to the face or cross-links, are left out, as are the barriers to adding each molecule. The cell holds a whole number of molecules, so the density comes in steps of 0.67 per nm². A real layer has disorder and gaps that so small a cell can't show.", "Energies are electronic ones, extrapolated to no smearing, with no zero-point, thermal or entropy terms and no spin–orbit coupling. They hold for this slab and coverage, and the slab's size wasn't varied for this case.", "These are calculated steps on ideal slabs, and no forecast of whether or where a film grows, even where the methods agree. A rule that we built on such steps called 22 of 50 published cases of selective deposition rightly (44%), where always saying “no selectivity” gets 25."], "coverages": {"about": "An energy of adding is the equation's, for each molecule that was added since the row before, and is negative where that is favourable. Heights are those of each molecule's top atom above the clean face's four highest heavy atoms. The hidden share and the widest opening (a circle's diameter) are of the molecules' van der Waals spheres, seen from straight above. The spacing is the mean distance to the nearest molecule's foot. Charges are Bader's, for each molecule's largest fragment. All but the energies are r²SCAN+rVV10's.", "in_order": [{"molecules": 0, "per_nm2": 0.0, "dipole_e_Å": 0.01, "work_function_eV": 4.95}, {"molecules": 1, "per_nm2": 0.7, "energy_of_adding_eV": {"r²SCAN+rVV10": -0.92, "rev-vdW-DF2": -0.62, "optB88-vdW": -0.74, "RPBE": 0.07}, "bonds_to_the_face": {"O–Cu": {"for_each_molecule": 2.0, "mean_Å": 1.99}}, "heights_Å": [4.7], "spacing_Å": 13.1, "hidden_share": 0.13, "widest_opening_Å": 10.5, "charge_e": -0.71, "dipole_e_Å": -0.28, "work_function_eV": 5.3}, {"molecules": 2, "per_nm2": 1.3, "bonds_to_the_face": {"O–Cu": {"for_each_molecule": 2.0, "mean_Å": 1.98}}, "heights_Å": [4.7, 4.7], "spacing_Å": 3.7, "hidden_share": 0.24, "widest_opening_Å": 8.3, "charge_e": -0.7, "dipole_e_Å": -0.51, "work_function_eV": 5.59}, {"molecules": 3, "per_nm2": 2.0, "bonds_to_the_face": {"O–Cu": {"for_each_molecule": 2.0, "mean_Å": 1.98}}, "heights_Å": [4.6, 4.7, 4.7], "spacing_Å": 3.6, "hidden_share": 0.37, "widest_opening_Å": 7.8, "charge_e": -0.69, "dipole_e_Å": -0.69, "work_function_eV": 5.82}, {"molecules": 4, "per_nm2": 2.7, "bonds_to_the_face": {"O–Cu": {"for_each_molecule": 2.0, "mean_Å": 1.98}}, "heights_Å": [4.6, 4.7, 4.7, 4.7], "spacing_Å": 3.7, "hidden_share": 0.49, "widest_opening_Å": 5.2, "charge_e": -0.68, "dipole_e_Å": -0.84, "work_function_eV": 5.99}, {"molecules": 5, "per_nm2": 3.4, "bonds_to_the_face": {"O–Cu": {"for_each_molecule": 2.0, "mean_Å": 1.98}}, "heights_Å": [4.7, 4.7, 4.7, 4.7, 4.7], "spacing_Å": 3.5, "hidden_share": 0.6, "widest_opening_Å": 4.1, "charge_e": -0.67, "dipole_e_Å": -0.96, "work_function_eV": 6.14}, {"molecules": 6, "per_nm2": 4.0, "bonds_to_the_face": {"O–Cu": {"for_each_molecule": 2.2, "mean_Å": 2.0}}, "heights_Å": [4.6, 4.6, 4.7, 4.7, 4.7, 4.7], "spacing_Å": 3.9, "hidden_share": 0.73, "widest_opening_Å": 3.9, "charge_e": -0.66, "dipole_e_Å": -1.04, "work_function_eV": 6.23}, {"molecules": 7, "per_nm2": 4.7, "bonds_to_the_face": {"O–Cu": {"for_each_molecule": 2.3, "mean_Å": 2.02}}, "heights_Å": [4.6, 4.6, 4.6, 4.7, 4.7, 4.7, 4.7], "spacing_Å": 3.9, "hidden_share": 0.85, "widest_opening_Å": 2.5, "charge_e": -0.66, "dipole_e_Å": -1.08, "work_function_eV": 6.26}, {"molecules": 8, "per_nm2": 5.4, "bonds_to_the_face": {"O–Cu": {"for_each_molecule": 2.5, "mean_Å": 2.05}}, "heights_Å": [4.6, 4.6, 4.6, 4.6, 4.6, 4.7, 4.7, 4.7], "spacing_Å": 3.8, "hidden_share": 0.91, "widest_opening_Å": 2.9, "charge_e": -0.66, "dipole_e_Å": -1.06, "work_function_eV": 6.23}, {"molecules": 9, "per_nm2": 6.1, "is": "the full layer", "bonds_to_the_face": {"O–Cu": {"for_each_molecule": 2.4, "mean_Å": 2.04}}, "heights_Å": [4.6, 4.6, 4.6, 4.6, 4.6, 4.7, 4.7, 4.7, 4.7], "spacing_Å": 3.7, "hidden_share": 1.0, "widest_opening_Å": 0.1, "charge_e": -0.65, "dipole_e_Å": -1.14, "work_function_eV": 6.32}, {"molecules": 10, "per_nm2": 6.7, "is": "one more than the full layer", "bonds_to_the_face": {"O–Cu": {"for_each_molecule": 2.3, "mean_Å": 2.03}}, "heights_Å": [4.5, 4.6, 4.6, 4.6, 4.6, 4.7, 4.8, 4.8, 4.9, 4.9], "spacing_Å": 3.5, "hidden_share": 1.0, "widest_opening_Å": 0.7, "charge_e": -0.64, "dipole_e_Å": -1.19, "work_function_eV": 6.38}]}, "full_layer": {"criterion": "By our own criterion the layer is full once further molecules would each gain over 0.5 eV less than the first, on average. That is the least limit that we use.", "molecules": 9, "per_nm2": 6.1, "count_by_each_method_among_the_listed_coverages": {"r²SCAN+rVV10": 9, "rev-vdW-DF2": 9, "optB88-vdW": 9, "RPBE": 7}}, "values": [{"quantity": "the energy of adding the first molecule", "eV": {"r²SCAN+rVV10": -0.92, "rev-vdW-DF2": -0.62, "optB88-vdW": -0.74, "RPBE": 0.07}, "agreement": "The slab's 3 methods with dispersion agree on the sign, and span 0.30 eV, or 33% of r²SCAN+rVV10's value. RPBE, without dispersion, has the opposite sign to r²SCAN+rVV10."}, {"quantity": "the mean energy of adding a molecule, up to the full layer", "eV": {"r²SCAN+rVV10": -1.04, "rev-vdW-DF2": -0.62, "optB88-vdW": -0.83, "RPBE": 0.56}, "agreement": "The slab's 3 methods with dispersion agree on the sign, and span 0.42 eV, or 40% of r²SCAN+rVV10's value. RPBE, without dispersion, has the opposite sign to r²SCAN+rVV10."}], "notes": ["On a 3×3 mesh of k-points, r²SCAN+rVV10 moves the first molecule's energy by -0.01 eV (1%).", "On a 3×3 mesh of k-points, r²SCAN+rVV10 moves the full layer's mean energy by +0.00 eV (0%)."], "structure": {"about": "The full layer as r²SCAN+rVV10 relaxed it, in Å, without the hydrogens on carbon. The vacuum lies along +z.", "cell_in_the_plane": [[13.08, 0.0], [-6.54, 11.33]], "molecules": ["O 5.00 -0.02 13.82; C 6.05 -0.03 14.55; O 7.22 -0.03 14.14; C 5.76 -0.06 16.06; F 6.87 -0.05 16.78; F 5.03 1.01 16.39; F 5.05 -1.15 16.35", "O 6.96 2.72 14.14; C 7.18 3.83 14.69; O 7.18 4.96 14.16; C 7.65 3.77 16.17; F 7.24 4.82 16.87; F 7.24 2.66 16.77; F 8.99 3.76 16.14", "O 3.22 2.56 14.12; C 3.29 3.68 14.66; O 3.34 4.81 14.11; C 3.43 3.69 16.20; F 2.88 4.78 16.73; F 2.89 2.62 16.76; F 4.75 3.70 16.49", "O 3.12 12.68 14.13; C 3.52 11.59 14.57; O 3.99 10.62 13.89; C 3.48 11.34 16.09; F 2.87 10.18 16.33; F 4.74 11.25 16.55; F 2.87 12.31 16.75", "O 0.38 6.38 14.12; C 0.32 7.50 14.67; O 0.27 8.63 14.12; C 0.21 7.50 16.21; F 0.77 8.57 16.75; F -1.10 7.49 16.54; F 0.77 6.41 16.73", "O -3.41 6.39 14.15; C -3.52 7.52 14.69; O -3.41 8.65 14.16; C -3.98 7.51 16.17; F -3.57 6.42 16.82; F -3.57 8.58 16.84; F -5.32 7.51 16.15", "O 3.02 7.68 14.17; C 4.19 7.58 14.56; O 5.23 7.53 13.83; C 4.47 7.51 16.08; F 5.20 8.56 16.44; F 3.35 7.50 16.79; F 5.17 6.40 16.34", "O -6.09 12.30 14.15; C -5.88 11.18 14.69; O -5.89 10.06 14.15; C -5.43 11.23 16.17; F -5.83 10.17 16.86; F -4.08 11.24 16.15; F -5.85 12.32 16.79", "O 0.62 3.70 14.14; C -0.54 3.72 14.55; O -1.59 3.75 13.82; C -0.81 3.71 16.06; F -1.53 2.63 16.37; F 0.31 3.69 16.77; F -1.51 4.79 16.40"], "atoms_of_the_face_that_they_are_bonded_to": "Cu -1.50 5.00 12.12; Cu -1.49 2.51 12.11; Cu 0.77 3.74 12.14; Cu 2.94 5.02 12.18; Cu 0.67 1.21 12.19; Cu 2.92 2.45 12.17; Cu 7.24 5.05 12.18; Cu -5.83 10.00 12.17; Cu 5.06 1.22 12.12; Cu 7.21 2.52 12.18; Cu -3.62 8.80 12.19; Cu -1.50 10.07 12.12; Cu 7.32 -0.02 12.14; Cu 9.43 1.32 12.14; Cu -3.62 6.27 12.19; Cu 0.66 8.80 12.17; Cu 2.92 10.04 12.14; Cu 11.59 -0.05 12.13; Cu 0.67 6.25 12.17; Cu 2.84 7.55 12.17; Cu 5.11 8.74 12.09; Cu 5.09 6.27 12.12"}, "run_times": ["search for a layer's packing with the learned potential PET-MAD and D3(BJ), 10 runs (115 to 178 atoms): 125 to 773 s each on 32 vCPUs (AMD EPYC, Intel Xeon).", "r²SCAN+rVV10 relaxation, with the learned potential PET-MAD choosing the steps, 4 runs (108 to 164 atoms): 113 to 656 s each on 16 vCPUs (AMD EPYC, Intel Xeon).", "r²SCAN+rVV10 single point, with a search for lower electronic states, 13 runs (108 to 178 atoms): 887 to 4,837 s each on 16 vCPUs (AMD EPYC, Intel Xeon).", "anneals by molecular dynamics, and relaxations with a learned potential, and not DFT, 10 runs (115 to 178 atoms): 68 to 174 s each on one shared H100.", "r²SCAN+rVV10 start of a relaxation, with the learned potential PET-MAD choosing the steps, 48 runs (115 to 178 atoms): 129 to 1,305 s each on 16 vCPUs (AMD EPYC, Intel Xeon).", "r²SCAN+rVV10 relaxation of a molecule in the DFT code, with the learned potential PET-MAD choosing the steps, 2 runs (2 to 8 atoms): 24 to 36 s each on 8 vCPUs (AMD EPYC, Intel Xeon).", "r²SCAN+rVV10 single point of a molecule in the DFT code, with a search for lower electronic states, 2 runs (2 to 8 atoms): 29 to 43 s each on 8 vCPUs (AMD EPYC, Intel Xeon).", "search for a layer's weakest molecule with the learned potential PET-MAD and D3(BJ) (171 atoms): 39 s on 16 vCPUs (Intel Xeon).", "rev-vdW-DF2 single point, with a search for lower electronic states, 11 runs (108 to 178 atoms): 535 to 2,786 s each on 16 vCPUs (AMD EPYC, Intel Xeon).", "optB88-vdW single point, with a search for lower electronic states, 11 runs (108 to 178 atoms): 471 to 1,088 s each on 16 vCPUs (AMD EPYC, Intel Xeon).", "RPBE single point, with a search for lower electronic states, 11 runs (108 to 178 atoms): 616 to 4,719 s each on 16 vCPUs (AMD EPYC, Intel Xeon).", "rev-vdW-DF2 single point of a molecule in the DFT code, with a search for lower electronic states, 2 runs (2 to 8 atoms): 18 to 44 s each on 8 vCPUs (AMD EPYC, Intel Xeon).", "optB88-vdW single point of a molecule in the DFT code, with a search for lower electronic states, 2 runs (2 to 8 atoms): 18 to 43 s each on 8 vCPUs (AMD EPYC, Intel Xeon).", "RPBE single point of a molecule in the DFT code, with a search for lower electronic states, 2 runs (2 to 8 atoms): 11 to 14 s each on 8 vCPUs (AMD EPYC, Intel Xeon).", "r²SCAN+rVV10 single point, with a search for lower electronic states, 3 runs (108 to 171 atoms): 772 to 2,762 s each on 32 vCPUs (AMD EPYC, Intel Xeon)."]}